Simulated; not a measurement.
{"formula": "La4RhSb", "space_group": "C2/c", "property": "Bader charges", "method": {"name": "r²SCAN, with Bader's analysis of the density", "program": "our DFT code", "known_error": "In our tests on over 100 crystals, our DFT code's and VASP's mean charges of an element differed by 0.01 e in the median, and by about 0.3 e at most, in perchlorates, where our DFT code's match a calculation with all the electrons."}, "notes": ["Sites are numbered by element in the order of the structure's list, and are given only where an element's atoms differ by 0.05 e or more.", "A Bader charge is not an oxidation state: in a salt it's usually smaller, and in an alloy it also counts how the atoms share the space.", "Our own script averages the atoms' charges, and gives any maximum of the density on a bond between two like atoms of a non-metal or metalloid to those atoms.", "Electrons between the atoms, as in an electride, count as an atom's unless the density has a maximum there.", "The values leave out spin–orbit coupling."], "structure": {"cell": {"a": 8.891, "b": 14.884, "c": 6.209, "beta": 115.34}, "sites": [["La", "8f", 0.1129, 0.1959, 0.0709], ["La", "8f", 0.2314, 0.4305, 0.3488], ["Rh", "4e", 0, 0.0043, 0.25], ["Sb", "4e", 0, 0.615, 0.25]], "relaxed_in": "r²SCAN", "starting_structure": "a calculated one from the Alexandria database"}, "values": {"mean_charges_e": {"La": 0.83, "Rh": -1.57, "Sb": -1.75}, "charges_of_unlike_sites_e": {"La1": 0.63, "La2": 1.03}, "mean_basin_volumes_Å3": {"La": 29.5, "Rh": 26.9, "Sb": 41.0}}, "ground_state": {"method": "r²SCAN", "program": "our DFT code", "energy_above_hull_meV_per_atom": 102, "magnetic_order": "none"}, "run_times": {"this_property": ["Our DFT code, r²SCAN single point with Bader charges (12 atoms, 288 k-points): 35 s on 16 vCPUs (Intel Xeon)."]}}